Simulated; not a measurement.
{"formula": "MgVO2", "space_group": "R-3m", "property": "lattice thermal conductivity", "of": {"temperature_K": 600}, "method": {"name": "the phonons' Boltzmann equation with three-phonon, four-phonon and isotope scattering but none by spins, and wave-like tunnelling between branches, on forces from r²SCAN+U", "program": "The DFT code, phono3py 4.13 and FourPhonon 1.3, with our own scripts for the force constants", "known_error": "In our test of r²SCAN near 300 K on 44 crystals that are bonded in three dimensions, it lay typically 13% above single crystals' measured values and 50% above polycrystals', and one in ten was off by a factor of 2. None of those was a metal or a magnet, or held hydrogen."}, "notes": ["The crystal is taken as perfectly ordered, and any mixing of its elements on one kind of site, as in a solid solution, would usually lower the conductivity, and greatly if their masses differ widely.", "The conductivity is a mean over directions, for the perfect lattice as it is at 0 K, whether or not that survives to this temperature.", "The force constants were fitted to the forces in 40 randomly displaced supercells, with Born charges found by perturbation theory with PBEsol+U, on the crystal as relaxed in that, with a U of 2.4 eV on V.", "The strongest bonds set the cubic forces' share, which says little of a loosely held atom.", "The carriers' medians are weighted by the heat that each mode carries, and that of the free path needn't be the product of the other two. These medians follow whichever modes still carry the heat, so more scattering can raise them.", "Branches are counted from the lowest at each wavevector.", "The phonons' mesh has 3,249 wavevectors, and a listed mode's share of the heat is that of all its equivalent wavevectors together. The modes nearest Γ also stand for the longer waves that the mesh misses, so their shares, and those of the lowest frequencies, depend on the mesh. The four-phonon rates are sampled at random, so the lifetime and share of a mode that is scattered mostly that way can be far off.", "Tunnelling between branches is in the conductivity, and is left out of the shares of the heat and of the medians.", "The grains' walls are taken to scatter every phonon. The values by axis within one grain have the bulk crystal's tunnelling.", "The heat capacity and the diffusivity too are the vibrations' alone.", "Wavevectors q are in the reciprocal axes of the conventional cell.", "The remaining notes are on the crystal's structure and ground state.", "In our tests on oxides, the gap in r²SCAN with a U missed measured ones by 0.5 eV on average, and was about as often too wide as too narrow.", "r²SCAN+U can choose the wrong magnetic order, or give one to a crystal that really has none."], "caution": "The crystal's structure or ground state is in some doubt; see the notes after the results.", "values": {"conductivity_W_per_m_K": 13, "conductivity_by_axis_W_per_m_K": {"a": 12, "b": 12, "c": 14}, "isotopically_pure_conductivity_W_per_m_K": 13, "conductivity_in_100_nm_grains_W_per_m_K": 9.9, "conductivity_by_axis_within_one_100_nm_grain_W_per_m_K": {"a": 10, "b": 10, "c": 8.9}, "frequency_below_which_heat_is_carried_in_100_nm_grains_cm-1": {"50%": 191, "90%": 391}, "percent_of_heat_by_the_lowest_three_branches_in_100_nm_grains": 65, "lattice_thermal_diffusivity_mm2_per_s": 3.2, "isochoric_heat_capacity_MJ_per_m3_K": 3.99, "heat_carriers": {"median_free_path_nm": 13, "median_speed_km_per_s": 4.5, "median_lifetime_ps": 2.4, "percent_of_heat_capacity_that_carries_half_the_heat": 2.3}, "frequency_below_which_heat_is_carried_cm-1": {"50%": 153, "90%": 369}, "percent_of_heat_by_frequency_cm-1": {"0 to 50": 11, "50 to 100": 23, "100 to 150": 16, "150 to 200": 13, "200 to 250": 10, "250 to 300": 6, "300 to 350": 9, "350 to 400": 6, "400 to 450": 2, "over 450": 4}, "percent_of_heat_by_branch": {"1": 33, "2": 20, "3": 19, "4": 5, "5": 10, "6": 6, "7 to 12": 6}, "modes_that_carry_the_most_heat": [{"branch": 3, "at": "q = (0, 0, 1/3)", "equivalent_wavevectors": 2, "frequency_cm-1": 64, "speed_km_per_s": 8.6, "lifetime_ps": 38, "percent_of_heat": 3.1}, {"branch": 1, "at": "q = (1/19, 0, 1/3)", "equivalent_wavevectors": 6, "frequency_cm-1": 49, "speed_km_per_s": 5.1, "lifetime_ps": 47, "percent_of_heat": 3.1}, {"branch": 2, "at": "q = (1/19, 0, 1/3)", "equivalent_wavevectors": 6, "frequency_cm-1": 49, "speed_km_per_s": 5.2, "lifetime_ps": 33, "percent_of_heat": 2.3}, {"branch": 1, "at": "q = (0, 1/19, 1/3)", "equivalent_wavevectors": 6, "frequency_cm-1": 44, "speed_km_per_s": 4.6, "lifetime_ps": 40, "percent_of_heat": 2.1}, {"branch": 3, "at": "q = (1/19, 0, 0)", "equivalent_wavevectors": 6, "frequency_cm-1": 54, "speed_km_per_s": 8.1, "lifetime_ps": 11, "percent_of_heat": 2.0}, {"branch": 1, "at": "q = (1/19, 1/19, 2/3)", "equivalent_wavevectors": 12, "frequency_cm-1": 87, "speed_km_per_s": 4.9, "lifetime_ps": 22, "percent_of_heat": 1.9}, {"branch": 3, "at": "q = (0, 1/19, 1/3)", "equivalent_wavevectors": 6, "frequency_cm-1": 88, "speed_km_per_s": 8.6, "lifetime_ps": 9.2, "percent_of_heat": 1.7}, {"branch": 1, "at": "q = (1/19, 1/19, 0)", "equivalent_wavevectors": 6, "frequency_cm-1": 54, "speed_km_per_s": 4.5, "lifetime_ps": 40, "percent_of_heat": 1.7}], "heat_capacity_weighted_anharmonic_linewidth_percent_of_frequency": 1.7, "cubic_forces_at_classical_thermal_displacements_percent_of_harmonic": 20, "four_phonon_percent_of_heat_carrying_phonons_scattering": 23, "tunnelling_percent_of_conductivity": 2}, "structure": {"cell": {"a": 2.988, "c": 14.989}, "sites": [["Mg", "3a", 0, 0, 0], ["V", "3b", 0, 0, 0.5], ["O", "6c", 0, 0, 0.2542]], "relaxed_in": "r²SCAN+U (U = 1 eV on V)", "starting_structure": "a calculated one from the Open Quantum Materials Database"}, "ground_state": {"method": "r²SCAN+U", "program": "dft", "energy_above_hull_meV_per_atom": 0, "magnetic_order": "antiferromagnetic"}, "notes_on_the_results": {"notes": ["The forces are those of the antiferromagnetic state that was calculated, at 0 K. Its spins then have less symmetry than the crystal, so the fit averages the force constants over their domains, and misses the harmonic forces by 6.3%. Heat that the spins carry is left out, and so is their scattering of phonons. That scattering would lower the lattice's part, above all where the spins are disordered. In our test at 300 K, MnF₂, MnO and MnTe, and NiO and Fe₂O₃ with a U, came out at 0.7 to 1.4 times their measured conductivities, but Cr₂O₃ at 3.4 times.", "The conductivity would be 44% higher without four-phonon scattering, and 1% lower in the relaxation-time approximation.", "Our own correction for the longest sound waves, which phono3py's mesh samples poorly, gives 8% of the conductivity.", "Tunnelling isn't calculated again for the mean values without four-phonon scattering, with one isotope of each element and in grains, but is held at 0.32 W/(m K).", "By the fitted force constants, the lowest optical mode at Γ is 266 cm⁻¹, moving the atoms mostly perpendicular to c, with 63% of its kinetic energy on Mg and 37% on V; and the lowest mode of the waves that double the cell, at q = (0, 0, 3/2), is 146 cm⁻¹, moving the atoms mostly perpendicular to c, with 81% of its kinetic energy on V and 19% on O.", "A separate calculation of its harmonic spectrum, by frozen waves, found no imaginary mode at its own wavevectors.", "The remaining notes are on the crystal's structure and ground state.", "The lowest calculated mixture of competing phases rests on the fitted energy of V, with which that metal's compounds are usually off by 0.1 eV for each of its atoms, and seldom by over 0.3. Alloys and other metal-rich compounds of V are left out in r²SCAN+U, and one of them might lower the mixture.", "A non-collinear magnetic order, of which none was calculated, is likely to be lower.", "In its magnetic order, a distortion strains the crystal by up to 0.5% and shifts atoms by up to 0.05 Å, which is averaged out in the structure that is given."]}, "run_times": {"this_property": ["Drawing of randomly displaced supercells: 1 s on 4 vCPUs (AMD EPYC).", "r²SCAN+U single point, 42 runs (spin-polarised): from 11 s (64 atoms, 4 k-points) to 77 s (80 atoms, 12 k-points) on 16 vCPUs, summing to 16 min.", "r²SCAN+U single point, 2 runs (48 atoms, 4 k-points, spin-polarised): 17 to 21 s each on 4 vCPUs (AMD EPYC).", "PBEsol+U single point (16 atoms, 72 k-points, spin-polarised): 9 s on 4 vCPUs (AMD EPYC).", "PBEsol+U single point (16 atoms, 280 k-points, spin-polarised): 14 s on 16 vCPUs (AMD EPYC).", "PBEsol+U relaxation (16 atoms, 72 k-points, spin-polarised, 6 steps): 11 s on 16 vCPUs (AMD EPYC).", "PBEsol+U single point with band energies, 3 runs (16 atoms, 280 k-points, spin-polarised): from 11 s (bands at 15 k-points) to 24 s (bands at 215 k-points) on 16 vCPUs (AMD EPYC), summing to 48 s.", "PBEsol+U DFPT permittivity and Born charges with their ground state (16 atoms, 96 k-points, 192-point k-mesh for the field's response in a reduced basis, spin-polarised): 3.7 min on 16 vCPUs (AMD EPYC).", "phono3py and FourPhonon, phonon Boltzmann transport with three-phonon scattering and randomly sampled four-phonon processes, after a fit of force constants to given forces (4 atoms, 3,249 three-phonon q-points): 2.3 min on 16 vCPUs (AMD EPYC).", "Together these used 6.3 vCPU-hours."]}}